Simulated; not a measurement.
{"formula": "SrCuPS4", "space_group": "I-4", "property": "dielectric response", "method": {"name": "r²SCAN perturbation theory for the field, and r²SCAN+rVV10 finite displacements for the vibrations, at 0 K", "program": "dft", "known_error": "In our tests against measurements, in r²SCAN, electronic permittivities over 5, in transition metals' compounds, were typically 16% too high (12 crystals), and static ones under 20 in those compounds were 13% off (10, mostly measured at room temperature)."}, "notes": ["Our six compounds of Cu had electronic permittivities 15 to 38% too high.", "The indices and the reflectance, at normal incidence, hold well below the gap and above the vibrations, and the polarisability is by Clausius and Mossotti's relation. A single permittivity is a mean over directions, and the single index and the reflectance follow from the mean electronic permittivity. The principal indices are listed lowest first, and the birefringence is their spread.", "Tensors have x along a and y in the plane of a and b, and a Born tensor is that of the atom at its site's listed position, with a row for each direction of the field.", "The listed frequencies are harmonic, at Γ and transverse, with each degenerate set given once. Stability away from Γ wasn't calculated.", "The static permittivity is for a cell that keeps its shape, so it leaves out any part from a piezoelectric strain.", "The remaining notes are on the crystal's structure and ground state.", "r²SCAN+rVV10 puts Cu's and Ag's filled d levels too high, so such a compound's gap is typically 0.6 to 1.1 eV too narrow, and can close."], "structure": {"cell": {"a": 6.572, "c": 7.772}, "sites": [["Sr", "2a", 0, 0, 0], ["Cu", "2b", 0, 0, 0.5], ["P", "2c", 0, 0.5, 0.25], ["S", "8g", 0.1543, 0.2632, 0.3672]], "relaxed_in": "r²SCAN+rVV10", "starting_structure": "a calculated one from the Alexandria database"}, "values": {"static_permittivity": 10.3, "electronic_permittivity": 5.24, "ionic_permittivity": 5.03, "refractive_index": 2.29, "principal_refractive_indices": [2.172, 2.345, 2.345], "birefringence": 0.173, "reflectance_below_the_gap": 0.154, "electronic_polarisability_Å3_per_formula_unit": 23.5, "static_permittivity_tensor": [[10.4, 0, 0], [0, 10.4, 0], [0, 0, 9.96]], "electronic_permittivity_tensor": [[5.5, 0, 0], [0, 5.5, 0], [0, 0, 4.72]], "born_charges_e": [{"site": "Sr", "mean": 2.45, "tensor": [[2.48, 0.22, 0], [-0.22, 2.48, 0], [0, 0, 2.4]]}, {"site": "Cu", "mean": 0.57, "tensor": [[0.65, 0.4, 0], [-0.4, 0.65, 0], [0, 0, 0.4]]}, {"site": "P", "mean": 2.73, "tensor": [[3.21, 0.99, 0], [-0.99, 3.21, 0], [0, 0, 1.77]]}, {"site": "S", "mean": -1.44, "tensor": [[-1.76, -0.1, -0.4], [0.7, -1.41, -0.03], [-0.71, 0.15, -1.14]]}], "infrared_active_frequencies_cm-1": [53, 61, 125, 130, 198, 230, 339, 339, 477, 525], "permittivity_that_each_adds": [2.05, 1.17, 0.26, 0.43, 0.31, 0.0, 0.3, 0.04, 0.1, 0.36], "other_optical_frequencies_cm-1": [132, 258, 411], "highest_polar_longitudinal_frequency_cm-1": 553}, "ground_state": {"method": "r²SCAN+rVV10", "program": "dft", "energy_above_hull_meV_per_atom": 114, "magnetic_order": "none"}, "notes_on_the_results": {"notes": ["Of the 5.03 that the ions add to the mean permittivity, 2.05 comes from the vibration at 53 cm⁻¹ (kinetic energy 81% S and 11% Cu), 1.17 from that at 61 cm⁻¹ (66% Sr and 24% Cu) and 0.43 from that at 130 cm⁻¹ (52% Cu and 38% S). The polar vibrations' mean frequency, weighted by what each adds and taken over inverse squares, is 68 cm⁻¹.", "The lowest optical vibration's kinetic energy is 81% S and 11% Cu, and the highest one's 61% P and 39% S."]}, "run_times": {"this_property": ["r²SCAN+rVV10 finite-difference Γ-point phonons with their ground state (7 atoms, 96 k-points): 22 s on 16 vCPUs (AMD EPYC).", "r²SCAN DFPT permittivity and Born charges with their ground state (7 atoms, 96 k-points, further k-points of its own for the field's response): 7 s on 16 vCPUs (AMD EPYC).", "Together these used 7.7 vCPU-minutes."]}}